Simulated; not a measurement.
{"material": "amorphous SiO₂/largely crystalline HfO₂ with an oxide layer of 75% Ba and 25% Ca", "family": "dipole layers between amorphous silica and largely crystalline hafnia", "design": {"dopant": "Ca", "codopant": "Ba", "share": 75}, "added_cations_1e14_per_cm2": {"Ba": 5.44, "Ca": 1.81}, "method": "Learned potentials made this structure. NEP89 quenched the two films, and PET-MAD relaxed them, and then, with every mass set to 25 u, melted the middle of the stack at 5000 K, held it at 3200 K for 4.5 ps, cooled it to 1400 K in 9 ps and then to 100 K, and relaxed it. r²SCAN at 500 eV (PAW, Γ point, dipole correction) then relaxed it for up to 12 steps, towards 0.12 eV/Å. Atoms tagged 0 stayed where the potentials put them, and those tagged 2 moved as one body. The undoped stacks' and crystalline oxides' values were calculated beforehand in the DFT code, with the same PAW files. A threshold shift is the vacuum step of a blank, which is the same stack with a layer of HfO₂, less this stack's.", "check_against_measurements": "This method missed its check: for six elements, differences between mean shifts were 0.32 V off, where 0.25 was allowed and predicting no change gives 0.44. That supports a large change's direction, and not its size. The other quantities are unchecked. No measured shift was compared for Ba. No measured shift was compared for Ca.", "limits": "There is no silicon channel, gate metal or fixed charge, and the layer was put at the interface by hand. The potentials have no explicit long-range electrostatics. PET-MAD's energies favour large dipoles more than r²SCAN's do, so it probably exaggerates differences between layers. The slab's free faces can set its gap. The melt's height is fixed by an assumed volume for each oxide, which the added thickness mostly repeats.", "note": "This is one small glass. Its step scatters from glass to glass by 0.6 to 1.2 V, depending on the layer, so only the mean of many is a prediction. A state's shares are as the DFT code divides it among the atoms, and another division would give other shares.", "zero_of_the_shifts": "The blank only adds HfO₂ to HfO₂, which should shift nothing, yet its vacuum step lies 0.26 ± 0.05 V from that of the stack with no layer, for an unknown cause. So the zero of these shifts is unsure by about that much, and those from the blank were mostly more negative than the measured ones.", "threshold_shift_of_all_cells_V": {"mean": -1.33, "standard_error": 0.085, "cells": 128, "mean_from_the_stack_with_no_layer": -1.065}, "r2SCAN": {"vacuum_step_hafnia_less_silica_eV": -1.645, "slab_gap_eV": 4.157, "highest_filled_state_shares": {"O": 0.94, "Si": 0.02, "Hf": 0.01, "Ba": 0.03, "Ca": 0.0}, "lowest_empty_state_shares": {"O": 0.41, "Si": 0.0, "Hf": 0.59, "Ba": 0.0, "Ca": 0.0}, "threshold_shift_V": -0.354, "largest_force_left_eV_per_angstrom": 0.105, "dopants": {"Ba": {"effective_coordination_number": 5.12, "oxygen_bond_angstrom": 2.707, "share_of_its_oxygens_on_Si": 0.6, "share_of_its_oxygens_on_Hf": 0.56}, "Ca": {"effective_coordination_number": 4.8, "oxygen_bond_angstrom": 2.342, "share_of_its_oxygens_on_Si": 0.36, "share_of_its_oxygens_on_Hf": 0.64}}, "Si_O_Si_bridges": 41, "oxygens_on_one_Si": 14, "O_O_bonds": 0}, "HSE06_on_that_structure": {"vacuum_step_hafnia_less_silica_eV": -1.783, "slab_gap_eV": 5.169}, "structure_from_the_learned_potentials": {"cell_angstrom": [10.5, 10.5, 29.0], "elements": "O O O O Si O O Si O O O Si O O Si O O Si O O O O O O O O O O Si O Si O Si O O Si O Si O O O O Si O Si O O Si O O Si Si Si O O Si O O O O O Si Si O Si Si O Si Si Si O O O O O O O O O O O Hf Hf O Hf Hf O O O O O O O O O O O O O Hf O Hf O Hf O O O Hf O O O O Hf O O O O O Hf O Hf O Hf Hf Hf Hf Hf Hf Hf Hf O O O Hf Hf O O Hf O O O Hf O Hf Ba Ba O Ca O O Ba Ca O Ba Ba O O Ba O O", "tags": "1011110101001111001100110100100110001000100101010101011100000001010010011121111122212121112221212222221212111222111122121121111121221222222211121111111111111111", "positions_angstrom": [[0.513, 1.392, 9.884], [8.316, 8.392, 5.241], [4.748, 6.261, 12.076], [2.779, 1.618, 12.259], [3.797, 5.367, 11.161], [9.388, 6.937, 15.126], [6.318, 6.711, 5.062], [10.455, 3.035, 15.992], [1.421, 1.264, 5.316], [6.406, 0.594, 10.155], [6.534, 1.057, 5.741], [5.37, 5.598, 5.754], [4.237, 9.616, 9.97], [2.207, 5.788, 11.33], [9.042, 7.48, 10.684], [1.943, 3.326, 10.347], [9.181, 1.003, 5.382], [1.27, 0.757, 8.613], [8.132, 2.1, 13.312], [10.246, 2.979, 11.909], [0.269, 9.429, 5.517], [5.67, 9.144, 5.549], [8.161, 7.542, 11.991], [3.164, 7.54, 8.696], [2.613, 5.385, 7.357], [7.594, 7.031, 16.999], [7.86, 4.992, 7.918], [8.038, 2.604, 7.099], [1.499, 7.214, 11.757], [3.978, 0.631, 5.517], [2.709, 4.539, 5.973], [8.856, 6.061, 9.91], [2.876, 8.806, 9.691], [3.137, 3.019, 6.27], [5.168, 0.045, 7.814], [8.206, 8.943, 8.141], [1.64, 9.743, 9.198], [0.126, 0.5, 5.9], [1.202, 4.577, 5.38], [2.591, 0.856, 7.686], [10.277, 3.432, 14.373], [9.595, 8.329, 7.562], [6.825, 8.054, 5.823], [1.388, 7.3, 13.344], [2.78, 1.459, 6.185], [4.227, 5.346, 9.56], [8.992, 4.563, 5.579], [7.813, 6.667, 15.362], [10.44, 6.802, 5.588], [0.064, 0.912, 13.521], [10.389, 5.257, 6.061], [3.248, 2.528, 11.02], [3.793, 6.082, 8.198], [4.119, 3.801, 11.584], [9.739, 3.665, 9.584], [9.73, 2.282, 13.295], [3.939, 5.173, 5.085], [8.042, 10.459, 7.575], [7.034, 8.044, 7.452], [0.086, 0.824, 7.512], [4.993, 6.322, 7.154], [9.786, 8.22, 5.947], [7.77, 4.099, 6.568], [8.441, 8.74, 9.74], [9.235, 4.966, 8.788], [5.016, 0.433, 9.422], [6.305, 4.276, 5.91], [5.329, 0.082, 6.191], [0.38, 2.902, 10.445], [7.97, 1.132, 6.464], [10.423, 5.112, 7.696], [2.556, 8.333, 11.228], [5.48, 10.282, 15.615], [9.775, 3.525, 20.312], [5.757, 7.096, 23.884], [9.461, 5.366, 18.519], [6.978, 6.905, 19.831], [4.471, 5.667, 18.14], [2.171, 9.022, 17.951], [3.638, 2.228, 15.147], [8.52, 1.845, 22.122], [1.8, 8.842, 23.51], [4.386, 0.093, 22.411], [8.897, 3.014, 16.573], [9.633, 3.595, 22.411], [5.55, 5.37, 19.74], [5.798, 5.339, 21.928], [4.804, 1.797, 17.918], [1.941, 0.218, 19.856], [8.253, 10.327, 16.518], [8.199, 7.091, 23.936], [2.947, 0.092, 23.935], [3.271, 5.343, 22.122], [0.136, 7.556, 10.938], [0.506, 7.094, 23.882], [9.886, 10.484, 20.264], [5.757, 3.592, 23.886], [0.549, 8.841, 21.925], [2.948, 3.592, 23.938], [1.799, 5.342, 23.51], [8.198, 0.092, 23.934], [7.052, 8.841, 23.511], [7.214, 5.293, 14.813], [1.8, 1.84, 23.51], [9.954, 7.156, 20.315], [0.548, 5.343, 21.924], [7.582, 1.586, 19.038], [0.97, 8.937, 19.623], [6.841, 4.011, 18.956], [3.27, 1.844, 22.122], [8.522, 8.842, 22.121], [8.519, 5.343, 22.12], [8.604, 7.24, 18.746], [1.781, 6.802, 19.22], [4.453, 7.192, 20.283], [2.706, 6.765, 16.049], [8.198, 3.594, 23.938], [5.798, 1.834, 21.928], [3.245, 7.293, 17.816], [0.547, 1.834, 21.926], [2.184, 1.354, 14.189], [7.388, 9.188, 18.754], [7.05, 1.841, 23.512], [5.696, 8.718, 19.798], [5.655, 1.959, 19.622], [0.589, 5.289, 19.811], [0.886, 1.846, 19.917], [6.652, 9.077, 16.529], [4.385, 3.594, 22.414], [8.691, 3.4, 18.558], [2.948, 7.092, 23.936], [5.798, 8.84, 21.928], [4.987, 0.076, 20.205], [9.636, 0.093, 22.409], [7.05, 5.342, 23.512], [3.27, 8.842, 22.121], [0.507, 3.594, 23.88], [4.385, 7.094, 22.411], [5.758, 0.094, 23.884], [0.506, 0.093, 23.882], [10.144, 1.756, 18.362], [8.867, 0.139, 18.446], [4.618, 3.599, 20.304], [9.636, 7.093, 22.409], [0.109, 9.279, 15.359], [7.718, 10.285, 11.935], [6.859, 7.963, 14.857], [3.616, 0.13, 16.869], [0.736, 4.291, 16.609], [0.929, 1.725, 15.946], [3.144, 3.713, 17.172], [0.766, 5.809, 14.934], [4.952, 8.593, 17.821], [3.987, 8.062, 13.876], [7.074, 5.175, 12.313], [9.962, 8.811, 18.219], [2.527, 10.066, 14.798], [6.459, 2.243, 15.437], [4.027, 1.714, 9.84], [1.73, 3.64, 19.493]]}, "structure_after_r2SCAN": {"cell_angstrom": [10.5, 10.5, 29.0], "elements": "O O O O Si O O Si O O O Si O O Si O O Si O O O O O O O O O O Si O Si O Si O O Si O Si O O O O Si O Si O O Si O O Si Si Si O O Si O O O O O Si Si O Si Si O Si Si Si O O O O O O O O O O O Hf Hf O Hf Hf O O O O O O O O O O O O O Hf O Hf O Hf O O O Hf O O O O Hf O O O O O Hf O Hf O Hf Hf Hf Hf Hf Hf Hf Hf O O O Hf Hf O O Hf O O O Hf O Hf Ba Ba O Ca O O Ba Ca O Ba Ba O O Ba O O", "tags": "1011110101001111001100110100100110001000100101010101011100000001010010011121111122212121112221212222221212111222111122121121111121221222222211121111111111111111", "positions_angstrom": [[0.529, 1.391, 9.885], [8.316, 8.392, 5.241], [4.767, 6.261, 12.048], [2.759, 1.626, 12.192], [3.795, 5.377, 11.145], [9.411, 6.871, 14.995], [6.318, 6.711, 5.062], [10.476, 3.006, 15.927], [1.421, 1.264, 5.316], [6.396, 0.626, 10.165], [6.534, 1.057, 5.741], [5.37, 5.598, 5.754], [4.231, 9.646, 9.964], [2.21, 5.806, 11.322], [9.044, 7.486, 10.68], [1.928, 3.353, 10.295], [9.181, 1.003, 5.382], [1.27, 0.757, 8.613], [8.132, 2.069, 13.258], [10.246, 2.99, 11.879], [0.269, 9.429, 5.517], [5.67, 9.144, 5.549], [8.148, 7.509, 11.978], [3.18, 7.544, 8.698], [2.613, 5.385, 7.357], [7.63, 7.051, 16.87], [7.86, 4.992, 7.918], [8.038, 2.604, 7.099], [1.51, 7.236, 11.745], [3.978, 0.631, 5.517], [2.709, 4.539, 5.973], [8.883, 6.062, 9.909], [2.883, 8.82, 9.677], [3.137, 3.019, 6.27], [5.168, 0.045, 7.814], [8.206, 8.943, 8.141], [1.636, 9.738, 9.186], [0.126, 0.5, 5.9], [1.202, 4.577, 5.38], [2.591, 0.856, 7.686], [10.294, 3.4, 14.312], [9.595, 8.329, 7.562], [6.825, 8.054, 5.823], [1.408, 7.323, 13.332], [2.78, 1.459, 6.185], [4.228, 5.336, 9.551], [8.992, 4.563, 5.579], [7.829, 6.67, 15.231], [10.44, 6.802, 5.588], [0.063, 0.884, 13.461], [10.389, 5.257, 6.061], [3.228, 2.55, 10.97], [3.793, 6.082, 8.198], [4.09, 3.81, 11.571], [9.714, 3.646, 9.562], [9.729, 2.252, 13.238], [3.939, 5.173, 5.085], [8.042, 10.459, 7.575], [7.034, 8.044, 7.452], [0.086, 0.824, 7.512], [4.993, 6.322, 7.154], [9.786, 8.22, 5.947], [7.77, 4.099, 6.568], [8.431, 8.739, 9.744], [9.235, 4.966, 8.788], [5.017, 0.457, 9.415], [6.305, 4.276, 5.91], [5.329, 0.082, 6.191], [0.372, 2.904, 10.416], [7.97, 1.132, 6.464], [10.423, 5.112, 7.696], [2.566, 8.346, 11.214], [5.496, 10.253, 15.5], [9.811, 3.52, 20.196], [5.812, 7.092, 23.764], [9.474, 5.366, 18.413], [7.012, 6.902, 19.703], [4.534, 5.644, 18.012], [2.221, 8.999, 17.857], [3.648, 2.214, 15.05], [8.574, 1.84, 22.001], [1.854, 8.837, 23.39], [4.44, 0.089, 22.291], [8.907, 2.998, 16.476], [9.688, 3.591, 22.29], [5.593, 5.358, 19.62], [5.852, 5.335, 21.808], [4.857, 1.788, 17.8], [1.974, 0.229, 19.712], [8.274, 10.344, 16.405], [8.254, 7.087, 23.816], [3.002, 0.088, 23.814], [3.325, 5.339, 22.002], [0.134, 7.577, 10.949], [0.561, 7.09, 23.762], [9.934, 10.48, 20.141], [5.812, 3.588, 23.765], [0.604, 8.837, 21.805], [3.002, 3.588, 23.818], [1.854, 5.338, 23.39], [8.253, 0.088, 23.814], [7.106, 8.837, 23.391], [7.159, 5.319, 14.707], [1.854, 1.836, 23.39], [9.988, 7.162, 20.194], [0.602, 5.339, 21.804], [7.621, 1.577, 18.94], [1.001, 8.929, 19.502], [6.864, 3.99, 18.836], [3.325, 1.84, 22.001], [8.576, 8.838, 22.001], [8.574, 5.339, 22.0], [8.638, 7.242, 18.626], [1.817, 6.783, 19.131], [4.488, 7.186, 20.155], [2.72, 6.698, 16.002], [8.253, 3.59, 23.818], [5.852, 1.83, 21.808], [3.286, 7.268, 17.747], [0.602, 1.829, 21.806], [2.186, 1.329, 14.123], [7.428, 9.193, 18.643], [7.105, 1.836, 23.392], [5.739, 8.711, 19.677], [5.698, 1.958, 19.507], [0.61, 5.28, 19.693], [0.912, 1.843, 19.795], [6.692, 9.084, 16.425], [4.439, 3.59, 22.294], [8.715, 3.4, 18.448], [3.002, 7.088, 23.815], [5.853, 8.836, 21.808], [5.034, 0.072, 20.088], [9.69, 0.089, 22.289], [7.105, 5.338, 23.392], [3.325, 8.838, 22.001], [0.562, 3.59, 23.76], [4.44, 7.09, 22.291], [5.812, 0.089, 23.764], [0.561, 0.089, 23.762], [10.169, 1.761, 18.242], [8.905, 0.138, 18.325], [4.657, 3.594, 20.186], [9.69, 7.089, 22.289], [0.131, 9.223, 15.231], [7.581, 10.193, 12.009], [6.934, 8.006, 14.726], [3.638, 0.107, 16.787], [0.747, 4.265, 16.552], [0.962, 1.707, 15.871], [3.18, 3.713, 17.059], [0.792, 5.756, 14.85], [4.991, 8.578, 17.71], [4.02, 8.021, 13.87], [7.08, 5.105, 12.208], [10.002, 8.807, 18.09], [2.556, 10.049, 14.723], [6.454, 2.245, 15.377], [4.027, 1.75, 9.798], [1.761, 3.638, 19.384]]}, "run_times": ["melt and quench of 2 cells with the learned potential PET-MAD, 64 runs (160 atoms): 2,040 to 4,809 s each on 4 vCPUs (AMD EPYC, Intel Xeon).", "r²SCAN relaxation, 128 runs (160 atoms): 93 to 1,182 s each on 16 vCPUs (AMD EPYC, Intel Xeon).", "HSE06 single point, 4 runs (160 atoms): 399 to 710 s each on 16 vCPUs (AMD EPYC, Intel Xeon)."]}